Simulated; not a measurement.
{"title": "Hf dissolved in ZrSi₂", "series": ["Guests in ZrSi₂, on the Si site", "Guests in ZrSi₂, on the Zr site", "Hf in silicides, on a metal's site", "Hf in silicides, on a non-metal's site"], "method": "Plane-wave PAW DFT in our DFT code, in a neutral periodic cell of the ideal crystal, of fixed size, at 0 K, with no zero-point energy or spin–orbit coupling. The learned potentials PET-MAD-S 1.6 and PET-OMat-S 1.0 proposed starting structures, and give none of the values. r²SCAN relaxed them with quicker settings: a 2×2×2 k-mesh, a smearing of 0.2 eV, coarser grids, larger cores for a host's late metals, and plane waves that fade out around 390 eV. r²SCAN's energies are single points at those structures, on a 5×5×5 mesh (interpolated from a coarser one) with that cutoff at 390 eV and a search for lower electronic and magnetic states, and are extrapolated from a smearing of 0.1 eV to none. PBEsol, RPBE and optB86b-vdW gave single points on the coarse mesh, with spin only where r²SCAN has moments and with those structures stretched to each one's own lattice, and take r²SCAN's correction for the mesh.", "definitions": "A solution energy is that of putting one guest atom in the crystal, and is positive where that costs energy. The guest comes from hexagonal close-packed Hf. A removed host atom goes to a reservoir at either of two limits. Each is where the host meets that pure element (hexagonal close-packed Zr; diamond-cubic Si) or, if that comes first, where the other element's vacancies cost nothing. Each method has its own limits, which are named as in r²SCAN. These are outer bounds, which ignore antisites, the host's other compounds and any that the guest would form. A relaxation volume is by how much the defect would swell the crystal at a fixed shape (which the bulk modulus also assumes), from the cell's pressure. The strain energy is roughly what that swelling would take off the solution energy, and hasn't been taken off. A route's highest saddle includes the making of any vacancy, and so is its activation energy in equilibrium, along its easiest direction. Routes and sites that aren't listed aren't compared, and may be lower.", "known_errors": "These solution energies haven't been checked against measurements. In compounds, activation energies were on average 51% off the measured ones, and 9 of 10 were too high. That misses our mark for the values. In tests, a final mesh 1.6 times as dense moved 9 solution energies by 0.03 eV on average (0.9% of their size, and 0.06 eV at most). Cells of twice the size moved 15 solution energies by 0.05 eV on average (1.4% of their size, and 0.19 eV at most). VASP in our DFT code's place moved 9 solution energies by 0.01 eV on average (0.3% of their size, and 0.03 eV at most).", "host": {"name": "ZrSi₂", "structure": "ZrSi₂ type (C49)", "space_group": "Cmcm (63)", "r²SCAN lattice constants, Å": [3.688, 14.868, 3.666], "r²SCAN bulk modulus, GPa": 133, "supercell": "120 sites, at least 13.93 Å from their images", "formation energy, eV per atom": {"r²SCAN": -0.66, "PBEsol": -0.76, "RPBE": -0.63, "optB86b-vdW": -0.67}, "r²SCAN mean Bader charges, e": {"Zr": 1.44, "Si": -0.72}, "r²SCAN chemical potentials, in eV from the pure elements'": {"Zr-rich (where Si vacancies cost nothing)": {"Zr": -0.4, "Si": -0.79}, "Si-rich": {"Zr": -1.99, "Si": 0.0}}}, "sites": {"on the Zr site": {"solution energy, eV": {"against pure Zr": {"r²SCAN": 0.3, "PBEsol": 0.29, "RPBE": 0.31, "optB86b-vdW": 0.31}, "Zr-rich (where Si vacancies cost nothing)": {"r²SCAN": -0.1, "PBEsol": 0.29, "RPBE": 0.09, "optB86b-vdW": 0.31}, "Si-rich": {"r²SCAN": -1.69, "PBEsol": -1.99, "RPBE": -1.57, "optB86b-vdW": -1.7}}, "agreement": "r²SCAN, PBEsol, RPBE and optB86b-vdW put its value against pure Zr from 0.29 to 0.31 eV, a spread of 7% of r²SCAN's value.", "in r²SCAN": {"guest's nearest atoms' distances, Å": {"Si": [2.71, 2.71, 2.71, 2.71, 2.81, 2.81, 2.81, 2.81, 2.97, 2.97]}, "guest's Bader charge, e": 1.48, "guest's Bader volume, Å³": 13.6, "guest's moment, μB": 0.0, "relaxation volume, Å³": -1.6, "those distances in the perfect crystal, Å": {"Si": [2.72, 2.72, 2.72, 2.72, 2.82, 2.82, 2.82, 2.82, 2.98, 2.98]}, "guest's distance from the site, Å": 0.0, "largest move of a host atom, Å": 0.02, "strain energy of the fixed cell, eV": 0.0, "atoms around the guest (x y z from it, Å)": "Si 1.84 0.80 -1.83; Si -1.84 0.80 -1.83; Si 1.84 0.80 1.83; Si -1.84 0.80 1.83; Si 1.84 -2.12 0.00; Si -1.84 -2.12 0.00; Si 0.00 -2.14 -1.83; Si 0.00 -2.14 1.83; Si -1.84 2.34 0.00; Si 1.84 2.33 0.00"}}, "on the Si site": {"solution energy, eV": {"against pure Si": {"r²SCAN": 1.2, "PBEsol": 1.4, "RPBE": 1.26, "optB86b-vdW": 1.26}, "Zr-rich (where Si vacancies cost nothing)": {"r²SCAN": 0.4, "PBEsol": 0.26, "RPBE": 0.43, "optB86b-vdW": 0.25}, "Si-rich": {"r²SCAN": 1.2, "PBEsol": 1.4, "RPBE": 1.26, "optB86b-vdW": 1.26}}, "agreement": "r²SCAN, PBEsol, RPBE and optB86b-vdW put its value against pure Si from 1.20 to 1.40 eV, a spread of 17% of r²SCAN's value.", "in r²SCAN": {"guest's nearest atoms' distances, Å": {"Si": [2.76, 2.76, 2.78, 2.78, 2.78, 2.78], "Zr": [2.82, 2.82, 2.82, 2.82]}, "guest's Bader charge, e": 0.9, "guest's Bader volume, Å³": 15.2, "guest's moment, μB": 0.0, "relaxation volume, Å³": 11.9, "those distances in the perfect crystal, Å": {"Si": [2.39, 2.39], "Zr": [2.72, 2.72, 2.72, 2.72, 2.98, 2.98]}, "guest's distance from the site, Å": 0.9, "largest move of a host atom, Å": 0.3, "strain energy of the fixed cell, eV": 0.03, "atoms around the guest (x y z from it, Å)": "Si 0.00 2.16 -1.72; Si 0.00 2.16 1.72; Si 1.93 -2.00 0.00; Si -1.93 -2.00 0.00; Si 0.00 -2.00 -1.93; Si 0.00 -2.00 1.93; Zr 1.98 0.11 -2.00; Zr -1.98 0.11 -2.00; Zr -1.98 0.11 2.00; Zr 1.98 0.11 2.00", "each Wyckoff site's energy over the lowest, with the quicker settings, eV": [["4c", 0.0], ["4c", 0.91]]}}}, "compared": {"Zr-rich (where Si vacancies cost nothing)": {"lowest of these sites": {"r²SCAN": "Zr site", "PBEsol": "Si site", "RPBE": "Zr site", "optB86b-vdW": "Si site"}, "each route's highest saddle over the guest on its lowest site, eV": {"by Zr vacancies": {"r²SCAN": 8.42, "PBEsol": 9.15, "RPBE": 8.06, "optB86b-vdW": 8.73}}}, "Si-rich": {"lowest of these sites": {"r²SCAN": "Zr site", "PBEsol": "Zr site", "RPBE": "Zr site", "optB86b-vdW": "Zr site"}, "each route's highest saddle over the guest on its lowest site, eV": {"by Zr vacancies": {"r²SCAN": 6.84, "PBEsol": 6.85, "RPBE": 6.4, "optB86b-vdW": 6.66}}}}, "run_times": ["r²SCAN relaxation of the perfect supercell, in our DFT code (120 atoms): 83 s on 16 vCPUs (AMD EPYC).", "r²SCAN single points at the full cutoff, on the fine mesh with a search for lower electronic states, and on the coarse mesh, in our DFT code, 3 runs (120 atoms): 26 to 34 s each on one H100.", "single points in PBEsol, RPBE, optB86b-vdW, in our DFT code, 3 runs (120 atoms): 9 to 14 s each on one H100.", "relaxations of a reference crystal or molecule in each functional, in our DFT code, 8 runs (2 to 8 atoms): 5 to 55 s each on 8 vCPUs (AMD EPYC).", "a search for single sites' forms with the learned potential PET-MAD-S 1.6, which only proposes structures, 2 runs (120 atoms): 74 to 177 s each on 4 vCPUs (AMD EPYC).", "r²SCAN relaxations of one site, in our DFT code, 2 runs (120 atoms): 113 to 302 s each on 8 vCPUs (AMD EPYC 9755)."]}